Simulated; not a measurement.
{"formula": "Mg8IrSn2", "space_group": "Immm", "property": "optical response and colour of a metal", "method": {"name": "r²SCAN", "program": "dft", "known_error": "In our tests on 21 metals, its reflectance near 633 nm missed the measured one by 4 percentage points in the median, but by 19 to 28 in copper, TiN and AuAl₂, and in an earlier test by 38 in VN."}, "notes": ["The spectrum is that of independent particles, without local fields or spin–orbit coupling. The free electrons' damping isn't calculated, but taken as 0.1 eV. The transitions between bands are smeared by 0.1 eV, and their lifetimes, which would smooth peaks and dips, are left out.", "A reflectance is a flat surface's at normal incidence, and the colour is that of its mirror reflection in daylight. They and ε are means over polarisations. The film is free-standing and has that mean ε, and the sunlight is AM1.5G. The sphere is far smaller than the wavelength, and a value for a range is a mean over photon energy.", "The lowest plasmon is taken as the first energy at which ε₁ rises through zero with an ε₂ under 2, or under 5 if that zero is sharp. The strongest peak of energy loss can lie far higher. Over 8 eV ε₁ often grazes zero, so the plasmon can be many eV wide, and another zero could have counted. Its energy hasn't been tested against measurement."], "values": {"unscreened_plasma_energy_of_free_electrons_eV": 3.86, "least_unscreened_plasma_energy_over_polarisations_eV": 3.55, "polarisation_of_plasmon_and_onset": "along a", "lowest_plasmon_eV": 12.62, "interband_onset_eV": null, "reflectance_percent": {"450 nm": 64, "550 nm": 64, "633 nm": 61, "650 nm": 61}, "permittivity_at_633_nm": {"ε1": 3.4, "ε2": 36}, "interband_ε2": {"0.5 eV": 41, "0.75 eV": 19, "1 eV": 16, "1.25 eV": 20, "1.5 eV": 29, "2 eV": 34, "3 eV": 18, "5 eV": 3.7}, "colour_CIELAB": {"L*": 84, "a*": -3, "b*": -1, "C*": 3}, "sunlight_absorbed_by_an_opaque_piece_percent": 40, "daylight_through_a_10_nm_film_percent": 11, "width_of_hyperbolic_range_eV": 0.0, "absorption_of_a_small_sphere_in_water_um2_per_um3": {"400 to 700 nm": 9.6, "700 to 1350 nm": 3.9}, "mean_interband_ε2_from_800_to_2500_nm": 22}, "structure": {"cell": {"a": 4.711, "b": 6.898, "c": 14.314}, "sites": [["Mg", "4g", 0, 0.2252, 0], ["Mg", "4i", 0, 0, 0.174], ["Mg", "8l", 0, 0.2428, 0.3663], ["Ir", "2b", 0, 0.5, 0.5], ["Sn", "4j", 0.5, 0, 0.3205]], "relaxed_in": "r²SCAN", "starting_structure": "a calculated one from the Alexandria database"}, "ground_state": {"method": "r²SCAN", "program": "dft", "energy_above_hull_meV_per_atom": 52, "magnetic_order": "none"}, "notes_on_the_results": {"notes": ["The free electrons' plasma energy is 3.86 eV (4.3 along a, 3.5 along b and 3.7 along c). The plasmon is given for light polarised along a, where the crystal conducts best. That polarisation's ε₁ first rises through zero at 1.00 eV, but with an ε₂ of 15 that is too damped to count as a plasmon. The lowest zero that is sharp, or has little loss, is the plasmon at 12.62 eV.", "Up to 8 eV, the mean ε₂ of the transitions between bands has a local peak of 37 at 1.8 eV. For light polarised along a, the ε₂ of the transitions between bands is already over 1 at 0.3 eV, the lowest energy that is looked at, so no onset is given. A clear window, in which it stays under 1 just above the plasmon, is looked for only where the plasmon lies under 5 eV.", "At 633 nm, by axis, ε is 8.1 + 33i along a, −3.0 + 44i along b and 5.1 + 30i along c. Depending on the polarisation, it reflects 58% along a, 67% along b and 58% along c, a contrast of 9 points.", "Between 0.5 and 5 eV, a small sphere of it in water absorbs with its most prominent peak at 0.95 eV, where its cross-section for each volume is 5.0 μm² per μm³ and ε is −2.6 + 16i for the polarisation that absorbs most. By 5 eV that cross-section has risen further, to 103. The sphere's plasmon needs ε₁ near −3.5 and a small ε₂.", "From 1.92 eV to 2.28 eV, ε₁ is negative for one polarisation and positive for another, and that is the widest of several such stretches. But to count as hyperbolic it has to be larger in size than ε₂ in both, and no such range is 0.05 eV wide. Within that stretch it comes nearest at 2.20 eV, where ε is 5.1 + 36i along a, −4.9 + 37i along b and −2.0 + 35i along c.", "The remaining notes are on the crystal's structure and ground state.", "The crystal's relaxation began in space group C2/m with 11 atoms in the primitive cell, and ended within 0.03 Å of the higher symmetry of space group Immm."]}, "run_times": {"this_property": ["r²SCAN single point with independent-particle optics (11 atoms, 243 k-points, 135 bands, k·p interpolation between the k-points): 96 s on 4 vCPUs (AMD EPYC)."]}}